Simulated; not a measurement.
{"formula": "V5Cr4Mn", "space_group": "P4/mmm", "property": "plasma frequency and Fermi velocity", "method": {"name": "r²SCAN", "program": "The DFT code and BoltzTraP2 26.3.1", "known_error": "In our tests on 28 metals, its plasma frequencies missed the measured ones by 13% in the median and were mostly too high, most of all in the magnets Fe and FeSn, at 1.7 and 2.6 times the measured."}, "notes": ["BoltzTraP2 interpolated the bands from 1020 irreducible k-points. The sums over the Fermi surface are at 300 K, without spin–orbit coupling. The plasma frequency is Drude's, unscreened. All electrons are taken to have one mean free path λ, which isn't calculated. Correlations that make electrons heavier are left out.", "These are the figures of the magnetic order that is given, and can change much with that order.", "The remaining notes are on the crystal's structure and ground state.", "r²SCAN puts the magnetic metals Cr, Fe and Co too low in energy beside many of their compounds, so one that has been made can seem unstable, most of all where that element is among its competing phases.", "r²SCAN can give a metal moments that are too large, or that the real one lacks, and can choose the wrong order."], "structure": {"cell": {"a": 2.944, "c": 14.702}, "sites": [["V", "1a", 0, 0, 0], ["V", "2g", 0, 0, 0.1997], ["V", "2g", 0, 0, 0.3996], ["Cr", "2h", 0.5, 0.5, 0.1002], ["Cr", "2h", 0.5, 0.5, 0.301], ["Mn", "1d", 0.5, 0.5, 0.5]], "relaxed_in": "r²SCAN", "starting_structure": "a calculated one from the Alexandria database"}, "values": {"plasma_frequency_eV": 5.13, "rms_fermi_velocity_1e5_m_per_s": 4.01, "resistivity_times_mean_free_path_1e-16_ohm_m2": 8.23, "lowest_plasma_frequency_eV": 4.03, "highest_plasma_frequency_eV": 5.61, "resistivity_times_mean_free_path_along_best_axis_1e-16_ohm_m2": 6.85, "resistivity_times_mean_free_path_along_worst_axis_1e-16_ohm_m2": 13.8, "spin_polarisation_of_current_percent": -34}, "ground_state": {"method": "r²SCAN", "program": "dft", "energy_above_hull_meV_per_atom": 21, "magnetic_order": "ferrimagnetic"}, "notes_on_the_results": {"notes": ["The plasma frequency is 5.61 eV in the ab plane and 4.03 along c, with a root mean square of 5.13.", "The resistivity times λ is 6.85 × 10⁻¹⁶ Ω m² in the ab plane and 13.8 along c, with a harmonic mean of 8.23.", "The mean plasma frequency is 2.94 eV for the majority spin and 4.21 eV for the minority spin, which add in squares. In these sums the two spins have 0.12 and 0.68 states per eV and atom, with root-mean-square velocities of 5.90 and 3.57 × 10⁵ m/s. With one relaxation time, the current's spin polarisation is 34%, in favour of the minority spin."]}, "run_times": {"this_property": ["r²SCAN single point with band energies, 8 runs (10 atoms, 676 k-points, spin-polarised): from 17 s (bands at 77 k-points) to 44 s (bands at 320 k-points) on 16 vCPUs, summing to 4.0 min.", "BoltzTraP2, band interpolation and Boltzmann transport, 4 runs (10 atoms, 22 bands): from 5 s (77 irreducible k-points) to 15 s (1,020 irreducible k-points) on 4 vCPUs (AMD EPYC), summing to 34 s.", "Together these used 65 vCPU-minutes."]}}